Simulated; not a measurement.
{"formula": "La2FeIrSi4", "space_group": "Amm2", "property": "Mössbauer parameters", "of": {"nucleus": "193Ir"}, "method": {"name": "r²SCAN", "program": "dft", "known_error": "These runs use the DFT code's usual PAW data, as the ground state did."}, "notes": ["The hyperfine field rests on the calculated magnetic order, leaves out its orbital and dipolar parts, which can be as large, and isn't given as a value. It has hardly been tested at this nucleus, and may be several times off.", "Spin–orbit coupling is left out, which can move the gradients at and beside Ir. In our tests it moved some heavy elements' by next to nothing, and Bi's in Bi₂Se₃ by over half.", "The gradients are those of the magnetic state, whose order, uneven filling of the orbitals or slight distortion can give a site a gradient or an asymmetry that the structure's symmetry forbids.", "The line was fitted to shifts from −2.26 to +0.26 mm/s, so one outside that range may be further off.", "The remaining notes are on the crystal's structure and ground state.", "r²SCAN puts the magnetic metals Cr, Fe and Co too low in energy beside many of their compounds, so one that has been made can seem unstable, most of all where that element is among its competing phases."], "caution": "The crystal's structure or ground state is in some doubt; see the notes after the results.", "values": {"sites": {"Ir": {"isomer_shift_mm_per_s": 0.38, "quadrupole_splitting_mm_per_s": 0.31, "Vzz_1e21_V_per_m2": 1.84, "asymmetry": 0.71, "Vzz_axis": "along a", "contact_hyperfine_field_T": null}}}, "structure": {"cell": {"a": 4.078, "b": 4.237, "c": 17.31}, "sites": [["La", "2a", 0, 0, 0], ["La", "2b", 0.5, 0, 0.2067], ["Fe", "2a", 0, 0, 0.3521], ["Ir", "2b", 0.5, 0, 0.8535], ["Si", "2a", 0, 0, 0.6395], ["Si", "2a", 0, 0, 0.786], ["Si", "2b", 0.5, 0, 0.4184], ["Si", "2b", 0.5, 0, 0.5652]], "relaxed_in": "r²SCAN", "starting_structure": "a calculated one from the Open Quantum Materials Database"}, "ground_state": {"method": "r²SCAN", "program": "dft", "energy_above_hull_meV_per_atom": 30, "magnetic_order": "antiferromagnetic"}, "notes_on_the_results": {"notes": ["The parameters are for atoms at rest. Velocities are for the γ ray of 73 keV. The splitting has the sign of eQVzz, for the ground level's tabulated quadrupole moment Q of +751 mb (Stone, IAEA, INDC(NDS)-0833, 2021).", "At Ir the calculation gives a contact hyperfine field of zero.", "By Löwdin's projections in the DFT code, Ir's d orbitals hold 8.10 electrons, and dxy + dx²−y² − (dxz + dyz)/2 − dz² is +0.05, with z along the axis of Vzz. These counts move charge from anions to cations, so they compare only between sites with like neighbours, and to about 0.03 electron. A positive imbalance makes Vzz more positive, but uneven p orbitals, which aren't counted, often outweigh it.", "The isomer shift is against Ir metal, from the density at the nucleus by a straight line that is fitted to the measured shifts of 7 sites. So few sites make the known error itself unsure, and five of them are complex ions, which we calculated in salts of our own choice.", "The remaining notes are on the crystal's structure and ground state.", "Only some starts reach its moments, and DFT often gives such a metal moments that the real one lacks, so this one's may not be real."]}, "run_times": {"this_property": ["r²SCAN single point with electric field gradients (16 atoms, 600 k-points, spin-polarised): 4.9 min on 16 vCPUs (Intel Xeon).", "r²SCAN single point with electric field gradients on a coarser k-mesh as a check (16 atoms, 288 k-points, spin-polarised): 9.5 min on 4 vCPUs (Intel Xeon).", "r²SCAN single point (16 atoms, 288 k-points, spin-polarised): 2.0 min on 16 vCPUs (AMD EPYC).", "Together these used 2.5 vCPU-hours."]}}